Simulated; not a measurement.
{"formula": "La5Co2Zn", "space_group": "I4/mcm", "property": "altermagnetism and spin splitting", "method": {"name": "r²SCAN", "program": "dft", "known_error": "Its classing of a given order agreed with a second analysis for all 137 antiferromagnets in our tests, so it is as sure as the calculated order and structure."}, "notes": ["The remaining notes are on the crystal's structure and ground state.", "r²SCAN puts the magnetic metals Cr, Fe and Co too low in energy beside many of their compounds, so one that has been made can seem unstable, most of all where that element is among its competing phases.", "r²SCAN can give a metal moments that are too large, or that the real one lacks, and can choose the wrong order."], "caution": "The crystal's structure or ground state is in some doubt; see the notes after the results.", "values": {"is_altermagnet": false, "largest_spin_moment_within_a_sphere_μB": 1.19, "best_other_order_less_best_altermagnet_meV_per_magnetic_atom": -26}, "structure": {"cell": {"a": 8.104, "c": 13.156}, "sites": [["La", "4c", 0, 0, 0], ["La", "16l", 0.1577, 0.6577, 0.1369], ["Co", "8h", 0.3675, 0.8675, 0], ["Zn", "4a", 0, 0, 0.25]], "relaxed_in": "r²SCAN", "starting_structure": "a calculated one from the Alexandria database"}, "ground_state": {"method": "r²SCAN", "program": "dft", "energy_above_hull_meV_per_atom": 77, "magnetic_order": "antiferromagnetic"}, "notes_on_the_results": {"notes": ["In the calculated order, spins are parallel out to 3.04 Å, and opposed in half of the Co–Co pairs at 4.48 Å and in all at 6.33 Å. The real crystal's pattern can be another.", "It isn't an altermagnet, since a translation takes one spin's atoms to the other's, which makes the two spins' bands the same at every k-point. Of the orders that were searched, the best altermagnet lies 26 meV per Co higher. That compares the best order of each sort on the structure and k-points of the search's rougher runs, and so leaves out what each gains by relaxing.", "The remaining notes are on the crystal's structure and ground state.", "In its magnetic order, a distortion strains the crystal by up to 0.4% and shifts atoms by up to 0.02 Å, which is averaged out in the structure that is given."]}}